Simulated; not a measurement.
{"formula": "La2Ni3RuAs4", "space_group": "P-4m2", "property": "Bader charges", "method": {"name": "r²SCAN, with Bader's analysis of the density", "program": "our DFT code", "known_error": "In our tests on over 100 crystals, our DFT code's and VASP's mean charges of an element differed by 0.01 e in the median, and by about 0.3 e at most, in perchlorates, where our DFT code's match a calculation with all the electrons."}, "notes": ["Sites are numbered by element in the order of the structure's list, and are given only where an element's atoms differ by 0.05 e or more.", "A Bader charge is not an oxidation state: in a salt it's usually smaller, and in an alloy it also counts how the atoms share the space.", "Our own script averages the atoms' charges, and gives any maximum of the density on a bond between two like atoms of a non-metal or metalloid to those atoms.", "Electrons between the atoms, as in an electride, count as an atom's unless the density has a maximum there."], "caution": "The crystal's structure or ground state is in some doubt; see the notes after the results.", "structure": {"cell": {"a": 4.237, "c": 9.676}, "sites": [["La", "2g", 0, 0.5, 0.2547], ["Ni", "1a", 0, 0, 0], ["Ni", "2g", 0, 0.5, 0.6135], ["Ru", "1b", 0.5, 0.5, 0], ["As", "1c", 0.5, 0.5, 0.5], ["As", "1d", 0, 0, 0.5], ["As", "2g", 0, 0.5, 0.8642]], "relaxed_in": "r²SCAN", "starting_structure": "a calculated one from the Alexandria database"}, "values": {"mean_charges_e": {"La": 1.56, "Ni": -0.12, "Ru": -0.37, "As": -0.59}, "charges_of_unlike_sites_e": {"Ni1": -0.02, "Ni2": -0.18, "As1": -0.49, "As2": -0.51, "As3": -0.68}, "mean_basin_volumes_Å3": {"La": 20.3, "Ni": 13.2, "Ru": 18.3, "As": 18.8}}, "ground_state": {"method": "r²SCAN", "program": "our DFT code", "energy_above_hull_meV_per_atom": 47, "magnetic_order": "ferromagnetic", "kind_of_order_is_decided_in_this_method": false}, "notes_on_the_results": {"notes": ["The remaining notes are on the crystal's structure and ground state.", "The magnetic order is undecided, since the lowest states are too close to rank with confidence. DFT often gives a metal weak moments that the real one lacks, so this one's may not be real."]}, "run_times": {"this_property": ["Our DFT code, r²SCAN single point with Bader charges (10 atoms, 576 k-points, spin-polarised): 54 s on 16 vCPUs (AMD EPYC)."]}}